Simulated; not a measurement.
{"formula": "Ca3PbCl8", "space_group": "R-3m", "property": "refractive index and optical absorption", "method": {"name": "r²SCAN with spin–orbit coupling, by independent particles, with the shift that would give HSE06's gap without the coupling, and without excitons, local fields or phonons", "program": "dft", "known_error": "In our tests it missed 15 measured gaps of compounds of Tl, Pb or Bi by 0.4 eV on average, mostly too low, and eight refractive indices were 4% too high."}, "notes": ["Each transition is smeared by 0.1 eV, which limits how well an onset is placed.", "Local fields would lower the index and the absorption most for light polarised perpendicular to its layers. In our tests on four layered semiconductors, that index less the one within the layers was 0.2 to 0.6 too high, so a large birefringence may be half the real one, and a small one many times too small or of the wrong sign.", "In our tests on five halides of Tl or Pb, HSE06's gap with the coupling was 0.4 to 1.0 eV narrower than the measured one.", "The remaining notes are on the crystal's structure and ground state.", "Without spin–orbit coupling, the gap in r²SCAN+rVV10 of a halide of Tl or Pb is typically about 10% too narrow.", "With spin–orbit coupling a gap in r²SCAN+rVV10 is usually too narrow, so it needn't be nearer the real one than the gap without."], "values": {"refractive_index_at_long_wavelengths": 1.79, "electronic_permittivity": 3.21, "refractive_index_at_589_nm": 1.83, "refractive_index_at_589_nm_by_polarisation": {"across c": 1.86, "along c": 1.78}, "birefringence_at_long_wavelengths": 0.073, "birefringence_at_589_nm": 0.08, "abbe_number": 28, "onset_of_direct_absorption_at_1_per_μm_eV": 4.74, "onset_above_band_gap_eV": 0.28, "onset_of_direct_absorption_at_10_per_μm_eV": 4.74, "direct_absorption_at_589_nm_per_μm": 0, "efficiency_of_an_ideal_solar_cell_0.5_μm_thick_by_direct_absorption_percent": 0.0}, "structure": {"cell": {"a": 8.379, "c": 16.567}, "sites": [["Ca", "9d", 0.5, 0, 0.5], ["Pb", "3b", 0, 0, 0.5], ["Cl", "6c", 0, 0, 0.2498], ["Cl", "18h", 0.1592, 0.8408, 0.0831]], "relaxed_in": "r²SCAN+rVV10", "starting_structure": "a calculated one from the Alexandria database"}, "ground_state": {"method": "r²SCAN+rVV10", "program": "dft", "energy_above_hull_meV_per_atom": 44, "magnetic_order": "none"}, "notes_on_the_results": {"notes": ["Every transition is moved up by 0.59 eV, which without the coupling would make the least direct gap 5.52 eV, as in HSE06. The coupling narrows r²SCAN's least direct gap by 0.77 eV, to 4.15 eV, which the shift makes 4.74 eV. It narrows r²SCAN's band gap by 0.70 eV, and the same change turns the 5.17 eV in HSE06 into 4.47 eV.", "Up to 12 eV, the mean ε₂, smoothed by 0.1 eV, has peaks of 2.4 at 6.3 eV, 3.9 at 7.9 eV, 3.7 at 9.6 eV and 2.7 at 11.3 eV.", "Without the coupling, by the same functional and shift, absorption would reach 1 per μm at 5.52 eV, which is 0.35 eV above its band gap of 5.17 eV; the index at 589 nm would be 1.81; the Abbe number would be 32.5; a film's efficiency would be 0.0%."]}, "run_times": {"this_property": ["r²SCAN single point, 2 runs (12 atoms): 7 s (3×3×3 k-mesh) and 13 s (5×5×5 k-mesh) on 4 vCPUs (Intel Xeon).", "r²SCAN single point with band energies, 3 runs (12 atoms, 3×3×3 k-mesh): from 12 s (bands at 15 k-points) to 22 s (bands at 37 k-points) on 4 vCPUs, summing to 54 s.", "HSE06 single point with band energies (12 atoms, 3×3×3 k-mesh, bands at 5 k-points): 19 s on 16 vCPUs (Intel Xeon).", "r²SCAN+SOC single point with band energies (12 atoms, 3×3×3 k-mesh, with a search for the band edges over many further k-points): 9 s on 16 vCPUs (Intel Xeon).", "r²SCAN+SOC single point with independent-particle optics (12 atoms, 50 k-points, 3,200-point k-mesh for the optics, 250 bands): 6.0 min on 16 vCPUs (AMD EPYC).", "r²SCAN single point with independent-particle optics (12 atoms, 50 k-points, 3,200-point k-mesh for the optics, 125 bands): 79 s on 16 vCPUs (Intel Xeon).", "r²SCAN single point with independent-particle optics (12 atoms, 4×4×4 k-mesh, 125 bands, k·p interpolation between the k-points): 48 s on 4 vCPUs (AMD EPYC).", "Together these used 2.2 vCPU-hours."]}}